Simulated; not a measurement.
{"formula": "AgInSbSe4", "space_group": "Imma", "property": "lattice thermal conductivity", "of": {"temperature_K": 600}, "method": {"name": "the phonons' Boltzmann equation with three-phonon, four-phonon and isotope scattering but none by electrons, and wave-like tunnelling between branches, on forces from r²SCAN+rVV10", "program": "The DFT code, phono3py 4.13 and FourPhonon 1.3, with our own scripts for the force constants", "known_error": "In our tests near 300 K, some in PBEsol, crystals that were too anharmonic for this method or had imaginary modes came out at 0.3 to 4 times the measured value."}, "notes": ["The crystal is taken as perfectly ordered, and any mixing of its elements on one kind of site, as in a solid solution, would usually lower the conductivity, and greatly if their masses differ widely.", "An element's sites are numbered in the order in which the structure lists them.", "The supercells' electrons are smeared by 0.2 eV, which weakens any anomaly that comes from the Fermi surface.", "Wavevectors q are in the reciprocal axes of the conventional cell.", "The values leave out spin–orbit coupling."], "caution": "Some of these results are doubtful; see the notes after them.", "structure": {"cell": {"a": 7.919, "b": 7.985, "c": 11.614}, "sites": [["Ag", "4e", 0, 0.25, 0.6177], ["In", "4a", 0, 0, 0], ["Sb", "4c", 0.25, 0.25, 0.25], ["Se", "8h", 0, 0.0028, 0.2409], ["Se", "8i", 0.235, 0.25, 0.0111]], "relaxed_in": "r²SCAN+rVV10", "starting_structure": "a calculated one from the Alexandria database"}, "values": {"conductivity_W_per_m_K": null}, "ground_state": {"method": "r²SCAN+rVV10", "program": "dft", "energy_above_hull_meV_per_atom": 38, "magnetic_order": "none"}, "notes_on_the_results": {"notes": ["The conductivity isn't settled, since in displacements as large as thermal motion's at 600 K the cubic forces are 31.3% of the harmonic ones, and we trust force constants of the lattice at rest only up to 30%. The fitted force constants give no imaginary phonon.", "Its phonons' widths are on average 12.4% of their frequencies, where we trust this perturbation theory only up to 8%. The solution itself came to 0.57 W/(m K), as a mean over directions. That and the figures below may be far off, and count as no values. In our tests, crystals that were too anharmonic mostly came out at 0.4 to 0.9 times their measured conductivities, but CuI at 4 times. The force constants were fitted to the forces in 100 randomly displaced supercells, without the long-range forces of Born charges, which need a gap.", "By direction, the solution came to 0.55 W/(m K) along a, 0.60 along b and 0.56 along c.", "In r²SCAN+rVV10 the crystal has no gap, or one of under 0.1 eV. Heat that electrons carry, which is most of a good metal's, is left out, and so is their scattering of phonons. In our test, InAs, InSb and black phosphorus, whose calculated gaps are under 0.1 eV, came within 13% of their measured conductivities. Cu, TiC and θ-TaN came within 15% of the lattice's part in published calculations that have that scattering, but W was 4 times as high. Al was about 2 to 3.5 times as high as published even without it. TiN, HfN, TaC and NbC, which were checked for their high values, were 4 to 9 times as high as published lattice parts.", "The heat capacity is 1.57 MJ/(m³ K). In displacements as large as classical thermal motion's, the cubic forces are 31% of the harmonic ones. The strongest bonds set that figure, which says little of a loosely held atom. Over all the modes, most of which carry little heat, the phonons' widths are on average 12.4% of their frequencies. Four-phonon collisions make 21% of the scattering of those that carry the heat.", "Half of the heat is carried by phonons below 23 cm⁻¹, and nine tenths below 93, in a spectrum that reaches 222. Half is carried by free paths of over 10 nm, in modes that hold 0.42% of the heat capacity. Half is carried by phonons that are faster than 1.6 km/s, and half by those that live longer than 5.5 ps. These medians follow whichever modes still carry the heat, so more scattering can raise them.", "By frequency, in steps of 20 cm⁻¹ from zero, the shares of the heat are 34, 37, 10, 6, 4, 3 and 2%, with 5% above 140. By branch, counted from the lowest at each wavevector, the first 6 carry 22, 27, 22, 1, 4 and 4%, and the other 36 together 21%.", "These are the 8 modes with the largest shares of the heat on this mesh of 490 wavevectors, each with its number of equivalent wavevectors, its frequency, speed and lifetime, and their joint share: branch 3 at q = (0, 1/7, 0), ×2, 22 cm⁻¹, 3.6 km/s, 15 ps, 4.9%; branch 3 at q = (0, 0, 1/5), ×2, 20 cm⁻¹, 3.5 km/s, 13 ps, 3.8%; branch 2 at q = (1/7, 0, 0), ×2, 11 cm⁻¹, 1.8 km/s, 41 ps, 3.5%; branch 3 at q = (1/7, 1/7, 0), ×4, 27 cm⁻¹, 3.1 km/s, 8.2 ps, 3.4%; branch 3 at q = (1/7, 0, 1/5), ×4, 31 cm⁻¹, 3.5 km/s, 6.0 ps, 3.2%; branch 3 at q = (1/7, 0, 0), ×2, 22 cm⁻¹, 3.5 km/s, 9.6 ps, 3.1%; branch 1 at q = (0, 0, 1/5), ×2, 10 cm⁻¹, 1.7 km/s, 41 ps, 2.8%; branch 2 at q = (0, 1/7, 0), ×2, 12 cm⁻¹, 1.9 km/s, 30 ps, 2.8%. The modes nearest Γ also stand for the longer waves that the mesh misses, so their shares, and those of the lowest frequencies, depend on the mesh. The four-phonon rates are sampled at random, so the lifetime and share of a mode that is scattered mostly that way can be far off.", "It would be 16% higher without four-phonon scattering, the same with one isotope of each element, and the same by relaxation times. Tunnelling between modes gives 42% of it, or 0.24 W/(m K), which is left out of the shares of the heat above. Our own correction for the longest sound waves, which phono3py's mesh samples poorly, gives 10% of the conductivity. In grains of 100 nm, whose walls scatter every phonon, it is 0.51 W/(m K), or 89% as much. That includes 0.24 W/(m K) of tunnelling, which was calculated again with the walls' scattering added to the modes' widths. Of the heat in those grains, tunnelling aside, half is carried below 27 cm⁻¹ and nine tenths below 106, and the lowest three branches carry 65%. With tunnelling, the conductivity within such a grain is 0.50 W/(m K) along a, 0.54 along b and 0.50 along c. Tunnelling isn't calculated again for the mean values without four-phonon scattering and with one isotope of each element, but is held at 0.24 W/(m K).", "By the fitted force constants, the lowest optical mode at Γ is 35 cm⁻¹, with 49% of its kinetic energy on In, 32% on Se (30% on Se1) and 12% on Sb; and the lowest mode of the waves that double the cell, at q = (0, 1/2, 1/2), is 20 cm⁻¹, moving the atoms mostly along a, with 42% of its kinetic energy on Se (22% on Se1 and 20% on Se2), 24% on Sb, 18% on Ag and 16% on In. Under 40 cm⁻¹ the fit can be off by tens of cm⁻¹, and can hide a weak instability. A mode can be low because its atoms are heavy, so these shares needn't show which atom is held most loosely.", "At 600 K its phonons are strongly damped. Heat then also shifts their frequencies, which is left out, and can change the value by a third or more.", "A separate calculation of its harmonic spectrum, by frozen waves, found no imaginary mode at its own wavevectors."]}, "run_times": {"this_property": ["Drawing of randomly displaced supercells: 2 s on 4 vCPUs (AMD EPYC).", "r²SCAN+rVV10 single point, 104 runs: from 26 s (42 atoms, 18 k-points) to 4.2 min (70 atoms, 30 k-points) on 16 vCPUs (Intel Xeon), summing to 2.2 h.", "phono3py and FourPhonon, phonon Boltzmann transport with three-phonon scattering and randomly sampled four-phonon processes, after a fit of force constants to given forces (14 atoms, 490 three-phonon q-points): 3.0 min on 16 vCPUs (AMD EPYC).", "Together these used 36 vCPU-hours."]}}